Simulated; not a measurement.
{"formula": "NiSi64", "space_group": "P-43m", "property": "large polarons", "method": {"name": "r²SCAN, by Fröhlich's model and Feynman's solution of it, from the band masses, the Born charges and the vibrations at Γ", "program": "dft", "known_error": "In our tests on six simple semiconductors and halides, the electrons' coupling lay within 20% of the value that follows from measurements in five (listed by Devreese, arXiv:cond-mat/0004497) and was half of it in CuCl (whose measured phonon we took from memory), and holes, edges of d or f bands and compounds of Pb, Bi or Po weren't tested."}, "notes": ["But for a few atoms, the crystal's cell is nearly 32 copies of a smaller one. The smaller cell's bands and phonon branches are folded into this one's zone, so a gap may be direct, or a state or mode lie at Γ, only by that folding.", "Masses are in electron masses, at the polar phonons' energy from each band edge, and α is the Fröhlich coupling. The model leaves out short-range forces, which can trap a carrier whatever its α.", "The remaining notes are on the crystal's structure and ground state.", "In an intermetallic compound, boride, carbide or silicide of a transition metal, the gap in r²SCAN can be too wide as well as too narrow."], "caution": "Some of these results are doubtful; see the notes after them.", "structure": {"cell": {"a": 10.888}, "sites": [["Ni", "1a", 0, 0, 0], ["Si", "4e", 0.1268, 0.1268, 0.1268], ["Si", "4e", 0.2513, 0.2513, 0.2513], ["Si", "4e", 0.625, 0.625, 0.625], ["Si", "4e", 0.7499, 0.7499, 0.7499], ["Si", "6f", 0.2493, 0, 0], ["Si", "6g", 0.2501, 0.5, 0.5], ["Si", "12h", 0.2496, 0.5, 0], ["Si", "12i", 0.125, 0.125, 0.6256], ["Si", "12i", 0.3753, 0.3753, 0.1247]], "relaxed_in": "r²SCAN", "starting_structure": "a calculated one from the Open Quantum Materials Database"}, "values": {"electron_frohlich_coupling": null, "electron_polaron_binding_meV": null, "electron_polaron_mass_m_e": null, "hole_frohlich_coupling": null, "hole_polaron_binding_meV": null, "hole_polaron_mass_m_e": null, "mean_longitudinal_polar_phonon_meV": null}, "ground_state": {"method": "r²SCAN", "program": "dft", "energy_above_hull_meV_per_atom": 30, "magnetic_order": "none"}, "notes_on_the_results": {"notes": ["A vibration at Γ is imaginary, at 39i cm⁻¹, so the crystal would distort. That vibration's kinetic energy is 81% Ni and 19% Si.", "ε∞ is 12.47. What follows is for the undistorted crystal, and leaves out any vibration that stays imaginary with the long wave's own field. By the others, 1/ε∞ − 1/ε₀, as a mean over directions, is 0.000129. The longitudinal polar modes that screen most lie between 25 and 51 meV. Of all this, only ε∞ counts as a value.", "Electrons: the conductivity mass is 0.30, and α uses ⟨√m⟩² = 0.30. Summed over the polar modes, α is 0.00, and with a mean phonon of 37 meV the length √(ħ/2mω) is 18.4 Å. The polaron is bound by 0.051 meV, and its mass is 0.30. None of these numbers for the electrons counts as a value, since the crystal would distort.", "Holes: the conductivity mass is 0.48, and α uses ⟨√m⟩² = 0.50. Summed over the polar modes, α is 0.00, and with a mean phonon of 37 meV the length √(ħ/2mω) is 14.3 Å. The polaron is bound by 0.066 meV, and its mass is 0.48. None of these numbers for the holes counts as a value, since the crystal would distort, and since in r²SCAN another valley, or a flat stretch of the band, lies within 0.05 eV of their edge, and the model leaves that out.", "With so narrow a calculated gap, ε∞ and a light band's mass can be far off, and the polarons' values with them."]}, "run_times": {"this_property": ["r²SCAN DFPT Γ-point phonons, permittivity and Born charges with their ground state (65 atoms, 32 k-points, further k-points of its own for the field's response): 4.1 min on 16 vCPUs (AMD EPYC).", "r²SCAN DFPT Γ-point phonons with their ground state (65 atoms, 128 k-points): 18 min on 16 vCPUs (Intel Xeon).", "r²SCAN single point with band energies, 4 runs (65 atoms, 3×3×3 k-mesh): from 14 s (bands at 11 k-points) to 49 s (bands at 49 k-points) on 16 vCPUs (AMD EPYC), summing to 2.1 min.", "Together these used 6.4 vCPU-hours."]}}